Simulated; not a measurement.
{"series": "dissociative adsorption, as the reaction changes (crystal: Si; face: (001)-2×1; cover of the other sites: H; at the two atoms of one dimer (bare Si and bare Ge))", "what_changes": "the reaction", "about": "These values are gathered from the members' own records, and the series may have further members that aren't given here. A pair of members is compared in the methods that have both. The methods disagree on it if two put it in opposite orders, each by more than any stated margin, and it's otherwise too close to tell if one is within that margin. Signs are counted likewise. A percentage is null where the mean size is within the margin. Agreement between methods doesn't show that they're right.", "quantities": [{"quantity": "the barrier from the lowest earlier minimum on the surface to the saddle, in eV", "methods_and_checks": [{"for": ["AsH₂C(CH₃)₃(g) → AsHC(CH₃)₃* + H*", "BCl₃(g) → BCl₂* + Cl*", "B₂H₆(g) → BH₃* + BH₃(g)", "GaCl₃(g) → GaCl₂* + Cl*", "Ge₂H₆(g) → GeH₃* + GeH₃*", "Ge₂H₆(g) → Ge₂H₅* + H*", "SiCl₄(g) → SiCl₃* + Cl*", "SiHCl₃(g) → SiCl₃* + H*", "SiHCl₃(g) → SiHCl₂* + Cl*", "SiH₂Cl₂(g) → SiHCl₂* + H*", "SiH₂Cl₂(g) → SiH₂Cl* + Cl*", "Si₃H₈(g) → SiH(SiH₃)₂* + H*", "Si₃H₈(g) → Si₂H₅* + SiH₃*", "SnCl₄(g) → SnCl₃* + Cl*"], "about": "Plane-wave PAW DFT on slabs in the DFT code, with no zero-point terms. A learned potential proposed the structures, r²SCAN+rVV10 converged them, and any other method is a single point on those. This sort of step missed our check against measurements. Against 3 measured activation energies of hydrides' and HCl's sticking on Si(001) and Ge(001), with zero-point terms added and the lowest of our mechanisms for each, r²SCAN+rVV10 was off by 0.33 eV on average (98% of their mean size), and too low in each. On the same structures the error was 0.26 eV (77%) in HSE06-D3(BJ), 0.21 eV (62%) in rev-vdW-DF2, 0.19 eV (57%) in RPBE. An apparent activation energy of sticking is only a rough measure of the saddle's energy from the gas. RPBE has no dispersion term, so can put a state that dispersion binds, as it does a large adsorbed molecule, far too high. The methods' agreement is therefore also counted without it."}, {"for": ["AsH₃(g) → AsH₂* + H*", "BH₃(g) → BH₂* + H*", "Ga(CH₃)₃(g) → Ga(CH₃)₂* + CH₃*", "GeCl₄(g) → GeCl₃* + Cl*", "GeH₄(g) → GeH₃* + H*", "H₂O(g) → OH* + H*", "NH₃(g) → NH₂* + H*", "PH₃(g) → PH₂* + H*", "SbH₃(g) → SbH₂* + H*", "SiH₃CH₃(g) → SiH₂CH₃* + H*", "SiH₃CH₃(g) → SiH₃* + CH₃*", "SiH₃Cl(g) → SiH₂Cl* + H*", "SiH₃Cl(g) → SiH₃* + Cl*", "SiH₄(g) → SiH₃* + H*", "Si₂H₆(g) → SiH₃* + SiH₃*", "Si₂H₆(g) → Si₂H₅* + H*", "SnH₄(g) → SnH₃* + H*"], "about": "Plane-wave PAW DFT on slabs in the DFT code, with no zero-point terms. A learned potential proposed the structures, r²SCAN+rVV10 converged them, and any other method is a single point on those. This sort of step missed our check against measurements. Against 3 measured activation energies of hydrides' and HCl's sticking on Si(001) and Ge(001), with zero-point terms added and the lowest of our mechanisms for each, r²SCAN+rVV10 was off by 0.33 eV on average (98% of their mean size), and too low in each. On the same structures the error was 0.26 eV (77%) in HSE06-D3(BJ), 0.21 eV (62%) in rev-vdW-DF2, 0.19 eV (57%) in RPBE. An apparent activation energy of sticking is only a rough measure of the saddle's energy from the gas. RPBE has no dispersion term, so can put a state that dispersion binds, as it does a large adsorbed molecule, far too high. The methods' agreement is therefore also counted without it. A value “on a cluster” is a hybrid's on the slab, corrected to the named method on a cluster that is cut from it, and so isn't independent of that hybrid's."}], "members": [{"member": "AsH₂C(CH₃)₃(g) → AsHC(CH₃)₃* + H*", "note": "Its reaction energy is for the product in which AsHC(CH₃)₃ goes to the Ge atom and H to the Si atom, and its other values are for a path on which AsHC(CH₃)₃ goes to the Si atom and H to the Ge atom.", "r²SCAN+rVV10": 0.55, "HSE06-D3(BJ)": 0.64, "rev-vdW-DF2": 0.55, "RPBE": 0.53, "ωB97M-V": 0.87}, {"member": "AsH₃(g) → AsH₂* + H*", "note": "Its reaction energy is for the product in which AsH₂ goes to the Ge atom and H to the Si atom, and its other values are for a path on which AsH₂ goes to the Si atom and H to the Ge atom.", "r²SCAN+rVV10": 0.57, "CCSD(T) on a cluster": 0.71, "HSE06-D3(BJ)": 0.64, "rev-vdW-DF2": 0.58, "RPBE": 0.58, "ωB97M-V": 0.83}, {"member": "BCl₃(g) → BCl₂* + Cl*", "note": "A path with no barrier was found."}, {"member": "BH₃(g) → BH₂* + H*", "note": "Its own record lists a doubt.", "r²SCAN+rVV10": 0.07, "CCSD(T) on a cluster": 0.02, "HSE06-D3(BJ)": 0.07, "rev-vdW-DF2": 0.07, "RPBE": 0.08, "ωB97M-V": 0.02}, {"member": "B₂H₆(g) → BH₃* + BH₃(g)", "note": "The path rises with no saddle."}, {"member": "Ga(CH₃)₃(g) → Ga(CH₃)₂* + CH₃*", "note": "A path with no barrier was found."}, {"member": "GaCl₃(g) → GaCl₂* + Cl*", "note": "A path with no barrier was found."}, {"member": "GeCl₄(g) → GeCl₃* + Cl*", "r²SCAN+rVV10": 0.09, "HSE06-D3(BJ)": 0.12, "rev-vdW-DF2": 0.06, "RPBE": 0.16, "ωB97M-V on a cluster": 0.18}, {"member": "GeH₄(g) → GeH₃* + H*", "r²SCAN+rVV10": 0.37, "CCSD(T) on a cluster": 0.49, "HSE06-D3(BJ)": 0.38, "rev-vdW-DF2": 0.42, "RPBE": 0.43, "ωB97M-V": 0.51}, {"member": "Ge₂H₆(g) → GeH₃* + GeH₃*", "note": "Its own record lists a doubt. Its reaction energy is for the product in which GeH₃ goes to the Ge atom and GeH₃ to the Si atom, and its other values are for a path on which GeH₃ goes to the Si atom and GeH₃ to the Ge atom.", "r²SCAN+rVV10": 0.74, "HSE06-D3(BJ)": 0.76, "rev-vdW-DF2": 0.69, "RPBE": 0.72, "ωB97M-V": 0.93}, {"member": "Ge₂H₆(g) → Ge₂H₅* + H*", "r²SCAN+rVV10": 0.29, "HSE06-D3(BJ)": 0.32, "rev-vdW-DF2": 0.32, "RPBE": 0.3, "ωB97M-V": 0.45}, {"member": "H₂O(g) → OH* + H*", "r²SCAN+rVV10": 0.33, "CCSD(T) on a cluster": 0.48, "HSE06-D3(BJ)": 0.44, "rev-vdW-DF2": 0.37, "RPBE": 0.43, "ωB97M-V": 0.52}, {"member": "NH₃(g) → NH₂* + H*", "r²SCAN+rVV10": 0.97, "CCSD(T) on a cluster": 1.12, "HSE06-D3(BJ)": 1.09, "rev-vdW-DF2": 0.98, "RPBE": 1.02, "ωB97M-V": 1.19}, {"member": "PH₃(g) → PH₂* + H*", "r²SCAN+rVV10": 0.7, "CCSD(T) on a cluster": 0.86, "HSE06-D3(BJ)": 0.8, "rev-vdW-DF2": 0.73, "RPBE": 0.72, "ωB97M-V": 0.99}, {"member": "SbH₃(g) → SbH₂* + H*", "r²SCAN+rVV10": 0.33, "CCSD(T) on a cluster": 0.44, "HSE06-D3(BJ)": 0.45, "rev-vdW-DF2": 0.28, "RPBE": 0.27, "ωB97M-V": 0.51}, {"member": "SiCl₄(g) → SiCl₃* + Cl*", "r²SCAN+rVV10": 0.36, "HSE06-D3(BJ)": 0.35, "rev-vdW-DF2": 0.37, "RPBE": 0.52, "ωB97M-V": 0.41}, {"member": "SiHCl₃(g) → SiCl₃* + H*", "note": "Its reaction energy is for the product in which SiCl₃ goes to the Ge atom and H to the Si atom, and its other values are for a path on which SiCl₃ goes to the Si atom and H to the Ge atom.", "r²SCAN+rVV10": 0.62, "HSE06-D3(BJ)": 0.58, "rev-vdW-DF2": 0.68, "RPBE": 0.81, "ωB97M-V": 0.79}, {"member": "SiHCl₃(g) → SiHCl₂* + Cl*", "r²SCAN+rVV10": 0.23, "HSE06-D3(BJ)": 0.21, "rev-vdW-DF2": 0.27, "RPBE": 0.35, "ωB97M-V": 0.28}, {"member": "SiH₂Cl₂(g) → SiHCl₂* + H*", "r²SCAN+rVV10": 0.18, "HSE06-D3(BJ)": 0.2, "rev-vdW-DF2": 0.26, "RPBE": 0.32, "ωB97M-V": 0.29}, {"member": "SiH₂Cl₂(g) → SiH₂Cl* + Cl*", "r²SCAN+rVV10": 0.12, "HSE06-D3(BJ)": 0.12, "rev-vdW-DF2": 0.18, "RPBE": 0.17, "ωB97M-V": 0.21}, {"member": "SiH₃CH₃(g) → SiH₂CH₃* + H*", "r²SCAN+rVV10": 0.3, "CCSD(T) on a cluster": 0.41, "HSE06-D3(BJ)": 0.34, "rev-vdW-DF2": 0.4, "RPBE": 0.41, "ωB97M-V": 0.45}, {"member": "SiH₃CH₃(g) → SiH₃* + CH₃*", "r²SCAN+rVV10": 1.37, "CCSD(T) on a cluster": 1.46, "HSE06-D3(BJ)": 1.35, "rev-vdW-DF2": 1.36, "RPBE": 1.41, "ωB97M-V": 1.43}, {"member": "SiH₃Cl(g) → SiH₂Cl* + H*", "r²SCAN+rVV10": 0.14, "CCSD(T) on a cluster": 0.25, "HSE06-D3(BJ)": 0.19, "rev-vdW-DF2": 0.25, "RPBE": 0.28, "ωB97M-V": 0.28}, {"member": "SiH₃Cl(g) → SiH₃* + Cl*", "r²SCAN+rVV10": 0.19, "CCSD(T) on a cluster": 0.29, "HSE06-D3(BJ)": 0.19, "rev-vdW-DF2": 0.26, "RPBE": 0.27, "ωB97M-V": 0.3}, {"member": "SiH₄(g) → SiH₃* + H*", "r²SCAN+rVV10": 0.28, "CCSD(T) on a cluster": 0.4, "HSE06-D3(BJ)": 0.32, "rev-vdW-DF2": 0.38, "RPBE": 0.37, "ωB97M-V": 0.44}, {"member": "Si₂H₆(g) → SiH₃* + SiH₃*", "r²SCAN+rVV10": 0.66, "CCSD(T) on a cluster": 0.71, "HSE06-D3(BJ)": 0.57, "rev-vdW-DF2": 0.7, "RPBE": 0.82, "ωB97M-V": 0.66}, {"member": "Si₂H₆(g) → Si₂H₅* + H*", "r²SCAN+rVV10": 0.22, "CCSD(T) on a cluster": 0.34, "HSE06-D3(BJ)": 0.27, "rev-vdW-DF2": 0.29, "RPBE": 0.26, "ωB97M-V": 0.39}, {"member": "Si₃H₈(g) → SiH(SiH₃)₂* + H*", "r²SCAN+rVV10": 0.29, "HSE06-D3(BJ)": 0.34, "rev-vdW-DF2": 0.34, "RPBE": 0.27, "ωB97M-V": 0.48}, {"member": "Si₃H₈(g) → Si₂H₅* + SiH₃*", "r²SCAN+rVV10": 0.39, "HSE06-D3(BJ)": 0.3, "rev-vdW-DF2": 0.37, "RPBE": 0.67, "ωB97M-V": 0.37}, {"member": "SnCl₄(g) → SnCl₃* + Cl*", "note": "A path with no barrier was found."}, {"member": "SnH₄(g) → SnH₃* + H*", "r²SCAN+rVV10": 0.05, "CCSD(T) on a cluster": 0.13, "HSE06-D3(BJ)": 0.11, "rev-vdW-DF2": 0.1, "RPBE": 0.06, "ωB97M-V": 0.14}], "agreement": {"margin": 0.03, "all methods but RPBE and CCSD(T) on a cluster and ωB97M-V on a cluster": {"on_each_member's_sign": {"agree": 25, "disagree": 0, "too_close_to_tell": 1}, "on_each_pair's_order": {"agree": 259, "disagree": 24, "too_close_to_tell": 42}}, "all methods": {"on_each_member's_sign": {"agree": 25, "disagree": 0, "too_close_to_tell": 1}, "on_each_pair's_order": {"agree": 244, "disagree": 42, "too_close_to_tell": 39}}, "HSE06-D3(BJ) against r²SCAN+rVV10": {"on_each_member's_sign": {"agree": 26, "disagree": 0}, "on_each_pair's_order": {"agree": 277, "disagree": 11, "too_close_to_tell": 37}, "mean_difference": 0.0285, "mean_absolute_difference_as_percent_of_the_mean_size": 12.3, "mean_absolute_difference_in_changes_between_members_as_percent_of_their_mean_size": 19.8}, "rev-vdW-DF2 against r²SCAN+rVV10": {"on_each_member's_sign": {"agree": 26, "disagree": 0}, "on_each_pair's_order": {"agree": 272, "disagree": 5, "too_close_to_tell": 48}, "mean_difference": 0.0327, "mean_absolute_difference_as_percent_of_the_mean_size": 11.2, "mean_absolute_difference_in_changes_between_members_as_percent_of_their_mean_size": 15.8}, "ωB97M-V against r²SCAN+rVV10": {"on_each_member's_sign": {"agree": 24, "disagree": 0, "too_close_to_tell": 1}, "on_each_pair's_order": {"agree": 253, "disagree": 15, "too_close_to_tell": 32}, "mean_difference": 0.137, "mean_absolute_difference_as_percent_of_the_mean_size": 34.5, "mean_absolute_difference_in_changes_between_members_as_percent_of_their_mean_size": 32.1}, "RPBE against r²SCAN+rVV10": {"on_each_member's_sign": {"agree": 26, "disagree": 0}, "on_each_pair's_order": {"agree": 270, "disagree": 13, "too_close_to_tell": 42}, "mean_difference": 0.07, "mean_absolute_difference_as_percent_of_the_mean_size": 19.8, "mean_absolute_difference_in_changes_between_members_as_percent_of_their_mean_size": 27.2}, "CCSD(T) on a cluster against r²SCAN+rVV10": {"on_each_member's_sign": {"agree": 14, "disagree": 0, "too_close_to_tell": 1}, "on_each_pair's_order": {"agree": 97, "disagree": 0, "too_close_to_tell": 8}, "mean_difference": 0.104, "mean_absolute_difference_as_percent_of_the_mean_size": 25.3, "mean_absolute_difference_in_changes_between_members_as_percent_of_their_mean_size": 13.2}}}, {"quantity": "the largest rise on the whole way from the reactants to the products, any desorption included, in eV", "methods_and_checks": [{"for": ["AsH₂C(CH₃)₃(g) → AsHC(CH₃)₃* + H*", "BCl₃(g) → BCl₂* + Cl*", "B₂H₆(g) → BH₃* + BH₃(g)", "GaCl₃(g) → GaCl₂* + Cl*", "Ge₂H₆(g) → GeH₃* + GeH₃*", "Ge₂H₆(g) → Ge₂H₅* + H*", "SiCl₄(g) → SiCl₃* + Cl*", "SiHCl₃(g) → SiCl₃* + H*", "SiHCl₃(g) → SiHCl₂* + Cl*", "SiH₂Cl₂(g) → SiHCl₂* + H*", "SiH₂Cl₂(g) → SiH₂Cl* + Cl*", "Si₃H₈(g) → SiH(SiH₃)₂* + H*", "Si₃H₈(g) → Si₂H₅* + SiH₃*", "SnCl₄(g) → SnCl₃* + Cl*"], "about": "Plane-wave PAW DFT on slabs in the DFT code, with no zero-point terms. A learned potential proposed the structures, r²SCAN+rVV10 converged them, and any other method is a single point on those. This sort of step missed our check against measurements. Against 3 measured activation energies of hydrides' and HCl's sticking on Si(001) and Ge(001), with zero-point terms added and the lowest of our mechanisms for each, r²SCAN+rVV10 was off by 0.33 eV on average (98% of their mean size), and too low in each. On the same structures the error was 0.26 eV (77%) in HSE06-D3(BJ), 0.21 eV (62%) in rev-vdW-DF2, 0.19 eV (57%) in RPBE. An apparent activation energy of sticking is only a rough measure of the saddle's energy from the gas. RPBE has no dispersion term, so can put a state that dispersion binds, as it does a large adsorbed molecule, far too high. The methods' agreement is therefore also counted without it."}, {"for": ["AsH₃(g) → AsH₂* + H*", "BH₃(g) → BH₂* + H*", "Ga(CH₃)₃(g) → Ga(CH₃)₂* + CH₃*", "GeCl₄(g) → GeCl₃* + Cl*", "GeH₄(g) → GeH₃* + H*", "H₂O(g) → OH* + H*", "NH₃(g) → NH₂* + H*", "PH₃(g) → PH₂* + H*", "SbH₃(g) → SbH₂* + H*", "SiH₃CH₃(g) → SiH₂CH₃* + H*", "SiH₃CH₃(g) → SiH₃* + CH₃*", "SiH₃Cl(g) → SiH₂Cl* + H*", "SiH₃Cl(g) → SiH₃* + Cl*", "SiH₄(g) → SiH₃* + H*", "Si₂H₆(g) → SiH₃* + SiH₃*", "Si₂H₆(g) → Si₂H₅* + H*", "SnH₄(g) → SnH₃* + H*"], "about": "Plane-wave PAW DFT on slabs in the DFT code, with no zero-point terms. A learned potential proposed the structures, r²SCAN+rVV10 converged them, and any other method is a single point on those. This sort of step missed our check against measurements. Against 3 measured activation energies of hydrides' and HCl's sticking on Si(001) and Ge(001), with zero-point terms added and the lowest of our mechanisms for each, r²SCAN+rVV10 was off by 0.33 eV on average (98% of their mean size), and too low in each. On the same structures the error was 0.26 eV (77%) in HSE06-D3(BJ), 0.21 eV (62%) in rev-vdW-DF2, 0.19 eV (57%) in RPBE. An apparent activation energy of sticking is only a rough measure of the saddle's energy from the gas. RPBE has no dispersion term, so can put a state that dispersion binds, as it does a large adsorbed molecule, far too high. The methods' agreement is therefore also counted without it. A value “on a cluster” is a hybrid's on the slab, corrected to the named method on a cluster that is cut from it, and so isn't independent of that hybrid's."}], "members": [{"member": "AsH₂C(CH₃)₃(g) → AsHC(CH₃)₃* + H*", "note": "Its reaction energy is for the product in which AsHC(CH₃)₃ goes to the Ge atom and H to the Si atom, and its other values are for a path on which AsHC(CH₃)₃ goes to the Si atom and H to the Ge atom.", "r²SCAN+rVV10": 0.55, "HSE06-D3(BJ)": 0.64, "rev-vdW-DF2": 0.55, "RPBE": 0.53, "ωB97M-V": 0.87}, {"member": "AsH₃(g) → AsH₂* + H*", "note": "Its reaction energy is for the product in which AsH₂ goes to the Ge atom and H to the Si atom, and its other values are for a path on which AsH₂ goes to the Si atom and H to the Ge atom.", "r²SCAN+rVV10": 0.57, "CCSD(T) on a cluster": 0.71, "HSE06-D3(BJ)": 0.64, "rev-vdW-DF2": 0.58, "RPBE": 0.58, "ωB97M-V": 0.83}, {"member": "BCl₃(g) → BCl₂* + Cl*", "note": "No saddle was found. DFT also found a path with no barrier, whose end or products lie higher.", "r²SCAN+rVV10": 0.0}, {"member": "BH₃(g) → BH₂* + H*", "note": "Its own record lists a doubt.", "r²SCAN+rVV10": 0.07, "CCSD(T) on a cluster": 0.02, "HSE06-D3(BJ)": 0.07, "rev-vdW-DF2": 0.07, "RPBE": 0.08, "ωB97M-V": 0.02}, {"member": "B₂H₆(g) → BH₃* + BH₃(g)", "note": "Its value was withheld."}, {"member": "Ga(CH₃)₃(g) → Ga(CH₃)₂* + CH₃*", "note": "A path with no barrier was found. The rise from the adsorbed complex is unknown."}, {"member": "GaCl₃(g) → GaCl₂* + Cl*", "note": "No saddle was found. Its own record lists a doubt.", "r²SCAN+rVV10": 0.0}, {"member": "GeCl₄(g) → GeCl₃* + Cl*", "r²SCAN+rVV10": 0.09, "HSE06-D3(BJ)": 0.12, "rev-vdW-DF2": 0.06, "RPBE": 0.37, "ωB97M-V on a cluster": 0.18}, {"member": "GeH₄(g) → GeH₃* + H*", "r²SCAN+rVV10": 0.37, "CCSD(T) on a cluster": 0.49, "HSE06-D3(BJ)": 0.38, "rev-vdW-DF2": 0.42, "RPBE": 0.43, "ωB97M-V": 0.51}, {"member": "Ge₂H₆(g) → GeH₃* + GeH₃*", "note": "Its own record lists a doubt. Its reaction energy is for the product in which GeH₃ goes to the Ge atom and GeH₃ to the Si atom, and its other values are for a path on which GeH₃ goes to the Si atom and GeH₃ to the Ge atom.", "r²SCAN+rVV10": 0.74, "HSE06-D3(BJ)": 0.76, "rev-vdW-DF2": 0.69, "RPBE": 0.77, "ωB97M-V": 0.93}, {"member": "Ge₂H₆(g) → Ge₂H₅* + H*", "r²SCAN+rVV10": 0.29, "HSE06-D3(BJ)": 0.32, "rev-vdW-DF2": 0.32, "RPBE": 0.37, "ωB97M-V": 0.45}, {"member": "H₂O(g) → OH* + H*", "r²SCAN+rVV10": 0.33, "CCSD(T) on a cluster": 0.48, "HSE06-D3(BJ)": 0.44, "rev-vdW-DF2": 0.37, "RPBE": 0.43, "ωB97M-V": 0.52}, {"member": "NH₃(g) → NH₂* + H*", "r²SCAN+rVV10": 0.97, "CCSD(T) on a cluster": 1.12, "HSE06-D3(BJ)": 1.09, "rev-vdW-DF2": 0.98, "RPBE": 1.02, "ωB97M-V": 1.19}, {"member": "PH₃(g) → PH₂* + H*", "r²SCAN+rVV10": 0.7, "CCSD(T) on a cluster": 0.86, "HSE06-D3(BJ)": 0.8, "rev-vdW-DF2": 0.73, "RPBE": 0.72, "ωB97M-V": 0.99}, {"member": "SbH₃(g) → SbH₂* + H*", "r²SCAN+rVV10": 0.33, "CCSD(T) on a cluster": 0.44, "HSE06-D3(BJ)": 0.45, "rev-vdW-DF2": 0.28, "RPBE": 0.27, "ωB97M-V": 0.51}, {"member": "SiCl₄(g) → SiCl₃* + Cl*", "r²SCAN+rVV10": 0.36, "HSE06-D3(BJ)": 0.35, "rev-vdW-DF2": 0.37, "RPBE": 0.72, "ωB97M-V": 0.41}, {"member": "SiHCl₃(g) → SiCl₃* + H*", "note": "Its reaction energy is for the product in which SiCl₃ goes to the Ge atom and H to the Si atom, and its other values are for a path on which SiCl₃ goes to the Si atom and H to the Ge atom.", "r²SCAN+rVV10": 0.62, "HSE06-D3(BJ)": 0.58, "rev-vdW-DF2": 0.68, "RPBE": 0.96, "ωB97M-V": 0.79}, {"member": "SiHCl₃(g) → SiHCl₂* + Cl*", "r²SCAN+rVV10": 0.23, "HSE06-D3(BJ)": 0.21, "rev-vdW-DF2": 0.27, "RPBE": 0.51, "ωB97M-V": 0.28}, {"member": "SiH₂Cl₂(g) → SiHCl₂* + H*", "r²SCAN+rVV10": 0.18, "HSE06-D3(BJ)": 0.2, "rev-vdW-DF2": 0.26, "RPBE": 0.47, "ωB97M-V": 0.29}, {"member": "SiH₂Cl₂(g) → SiH₂Cl* + Cl*", "r²SCAN+rVV10": 0.12, "HSE06-D3(BJ)": 0.12, "rev-vdW-DF2": 0.18, "RPBE": 0.3, "ωB97M-V": 0.21}, {"member": "SiH₃CH₃(g) → SiH₂CH₃* + H*", "r²SCAN+rVV10": 0.3, "CCSD(T) on a cluster": 0.41, "HSE06-D3(BJ)": 0.34, "rev-vdW-DF2": 0.4, "RPBE": 0.41, "ωB97M-V": 0.45}, {"member": "SiH₃CH₃(g) → SiH₃* + CH₃*", "r²SCAN+rVV10": 1.37, "CCSD(T) on a cluster": 1.46, "HSE06-D3(BJ)": 1.35, "rev-vdW-DF2": 1.36, "RPBE": 1.54, "ωB97M-V": 1.43}, {"member": "SiH₃Cl(g) → SiH₂Cl* + H*", "r²SCAN+rVV10": 0.14, "CCSD(T) on a cluster": 0.25, "HSE06-D3(BJ)": 0.19, "rev-vdW-DF2": 0.25, "RPBE": 0.28, "ωB97M-V": 0.28}, {"member": "SiH₃Cl(g) → SiH₃* + Cl*", "r²SCAN+rVV10": 0.19, "CCSD(T) on a cluster": 0.29, "HSE06-D3(BJ)": 0.19, "rev-vdW-DF2": 0.26, "RPBE": 0.34, "ωB97M-V": 0.3}, {"member": "SiH₄(g) → SiH₃* + H*", "r²SCAN+rVV10": 0.28, "CCSD(T) on a cluster": 0.4, "HSE06-D3(BJ)": 0.32, "rev-vdW-DF2": 0.38, "RPBE": 0.42, "ωB97M-V": 0.44}, {"member": "Si₂H₆(g) → SiH₃* + SiH₃*", "r²SCAN+rVV10": 0.66, "CCSD(T) on a cluster": 0.71, "HSE06-D3(BJ)": 0.57, "rev-vdW-DF2": 0.7, "RPBE": 1.07, "ωB97M-V": 0.66}, {"member": "Si₂H₆(g) → Si₂H₅* + H*", "r²SCAN+rVV10": 0.22, "CCSD(T) on a cluster": 0.34, "HSE06-D3(BJ)": 0.27, "rev-vdW-DF2": 0.29, "RPBE": 0.39, "ωB97M-V": 0.39}, {"member": "Si₃H₈(g) → SiH(SiH₃)₂* + H*", "r²SCAN+rVV10": 0.29, "HSE06-D3(BJ)": 0.34, "rev-vdW-DF2": 0.34, "RPBE": 0.41, "ωB97M-V": 0.48}, {"member": "Si₃H₈(g) → Si₂H₅* + SiH₃*", "r²SCAN+rVV10": 0.39, "HSE06-D3(BJ)": 0.3, "rev-vdW-DF2": 0.37, "RPBE": 0.87, "ωB97M-V": 0.37}, {"member": "SnCl₄(g) → SnCl₃* + Cl*", "note": "No saddle was found.", "r²SCAN+rVV10": 0.0}, {"member": "SnH₄(g) → SnH₃* + H*", "r²SCAN+rVV10": 0.05, "CCSD(T) on a cluster": 0.13, "HSE06-D3(BJ)": 0.11, "rev-vdW-DF2": 0.1, "RPBE": 0.06, "ωB97M-V": 0.14}], "agreement": {"margin": 0.03, "all methods but RPBE and CCSD(T) on a cluster and ωB97M-V on a cluster": {"on_each_member's_sign": {"agree": 25, "disagree": 0, "too_close_to_tell": 1}, "on_each_pair's_order": {"agree": 259, "disagree": 24, "too_close_to_tell": 42}}, "all methods": {"on_each_member's_sign": {"agree": 25, "disagree": 0, "too_close_to_tell": 1}, "on_each_pair's_order": {"agree": 226, "disagree": 61, "too_close_to_tell": 38}}, "HSE06-D3(BJ) against r²SCAN+rVV10": {"on_each_member's_sign": {"agree": 26, "disagree": 0}, "on_each_pair's_order": {"agree": 277, "disagree": 11, "too_close_to_tell": 37}, "mean_difference": 0.0285, "mean_absolute_difference_as_percent_of_the_mean_size": 12.3, "mean_absolute_difference_in_changes_between_members_as_percent_of_their_mean_size": 19.8}, "rev-vdW-DF2 against r²SCAN+rVV10": {"on_each_member's_sign": {"agree": 26, "disagree": 0}, "on_each_pair's_order": {"agree": 272, "disagree": 5, "too_close_to_tell": 48}, "mean_difference": 0.0327, "mean_absolute_difference_as_percent_of_the_mean_size": 11.2, "mean_absolute_difference_in_changes_between_members_as_percent_of_their_mean_size": 15.8}, "ωB97M-V against r²SCAN+rVV10": {"on_each_member's_sign": {"agree": 24, "disagree": 0, "too_close_to_tell": 1}, "on_each_pair's_order": {"agree": 253, "disagree": 15, "too_close_to_tell": 32}, "mean_difference": 0.137, "mean_absolute_difference_as_percent_of_the_mean_size": 34.5, "mean_absolute_difference_in_changes_between_members_as_percent_of_their_mean_size": 32.1}, "RPBE against r²SCAN+rVV10": {"on_each_member's_sign": {"agree": 26, "disagree": 0}, "on_each_pair's_order": {"agree": 252, "disagree": 33, "too_close_to_tell": 40}, "mean_difference": 0.15, "mean_absolute_difference_as_percent_of_the_mean_size": 39.1, "mean_absolute_difference_in_changes_between_members_as_percent_of_their_mean_size": 49.9}, "CCSD(T) on a cluster against r²SCAN+rVV10": {"on_each_member's_sign": {"agree": 14, "disagree": 0, "too_close_to_tell": 1}, "on_each_pair's_order": {"agree": 97, "disagree": 0, "too_close_to_tell": 8}, "mean_difference": 0.104, "mean_absolute_difference_as_percent_of_the_mean_size": 25.3, "mean_absolute_difference_in_changes_between_members_as_percent_of_their_mean_size": 13.2}}}, {"quantity": "the saddle's energy from the gas, in eV", "methods_and_checks": [{"for": ["AsH₂C(CH₃)₃(g) → AsHC(CH₃)₃* + H*", "BCl₃(g) → BCl₂* + Cl*", "B₂H₆(g) → BH₃* + BH₃(g)", "GaCl₃(g) → GaCl₂* + Cl*", "Ge₂H₆(g) → GeH₃* + GeH₃*", "Ge₂H₆(g) → Ge₂H₅* + H*", "SiCl₄(g) → SiCl₃* + Cl*", "SiHCl₃(g) → SiCl₃* + H*", "SiHCl₃(g) → SiHCl₂* + Cl*", "SiH₂Cl₂(g) → SiHCl₂* + H*", "SiH₂Cl₂(g) → SiH₂Cl* + Cl*", "Si₃H₈(g) → SiH(SiH₃)₂* + H*", "Si₃H₈(g) → Si₂H₅* + SiH₃*", "SnCl₄(g) → SnCl₃* + Cl*"], "about": "Plane-wave PAW DFT on slabs in the DFT code, with no zero-point terms. A learned potential proposed the structures, r²SCAN+rVV10 converged them, and any other method is a single point on those. This sort of step missed our check against measurements. Against 3 measured activation energies of hydrides' and HCl's sticking on Si(001) and Ge(001), with zero-point terms added and the lowest of our mechanisms for each, r²SCAN+rVV10 was off by 0.33 eV on average (98% of their mean size), and too low in each. On the same structures the error was 0.26 eV (77%) in HSE06-D3(BJ), 0.21 eV (62%) in rev-vdW-DF2, 0.19 eV (57%) in RPBE. An apparent activation energy of sticking is only a rough measure of the saddle's energy from the gas. RPBE has no dispersion term, so can put a state that dispersion binds, as it does a large adsorbed molecule, far too high. The methods' agreement is therefore also counted without it."}, {"for": ["AsH₃(g) → AsH₂* + H*", "BH₃(g) → BH₂* + H*", "Ga(CH₃)₃(g) → Ga(CH₃)₂* + CH₃*", "GeCl₄(g) → GeCl₃* + Cl*", "GeH₄(g) → GeH₃* + H*", "H₂O(g) → OH* + H*", "NH₃(g) → NH₂* + H*", "PH₃(g) → PH₂* + H*", "SbH₃(g) → SbH₂* + H*", "SiH₃CH₃(g) → SiH₂CH₃* + H*", "SiH₃CH₃(g) → SiH₃* + CH₃*", "SiH₃Cl(g) → SiH₂Cl* + H*", "SiH₃Cl(g) → SiH₃* + Cl*", "SiH₄(g) → SiH₃* + H*", "Si₂H₆(g) → SiH₃* + SiH₃*", "Si₂H₆(g) → Si₂H₅* + H*", "SnH₄(g) → SnH₃* + H*"], "about": "Plane-wave PAW DFT on slabs in the DFT code, with no zero-point terms. A learned potential proposed the structures, r²SCAN+rVV10 converged them, and any other method is a single point on those. This sort of step missed our check against measurements. Against 3 measured activation energies of hydrides' and HCl's sticking on Si(001) and Ge(001), with zero-point terms added and the lowest of our mechanisms for each, r²SCAN+rVV10 was off by 0.33 eV on average (98% of their mean size), and too low in each. On the same structures the error was 0.26 eV (77%) in HSE06-D3(BJ), 0.21 eV (62%) in rev-vdW-DF2, 0.19 eV (57%) in RPBE. An apparent activation energy of sticking is only a rough measure of the saddle's energy from the gas. RPBE has no dispersion term, so can put a state that dispersion binds, as it does a large adsorbed molecule, far too high. The methods' agreement is therefore also counted without it. A value “on a cluster” is a hybrid's on the slab, corrected to the named method on a cluster that is cut from it, and so isn't independent of that hybrid's."}], "members": [{"member": "AsH₂C(CH₃)₃(g) → AsHC(CH₃)₃* + H*", "note": "Its reaction energy is for the product in which AsHC(CH₃)₃ goes to the Ge atom and H to the Si atom, and its other values are for a path on which AsHC(CH₃)₃ goes to the Si atom and H to the Ge atom.", "r²SCAN+rVV10": -0.83, "HSE06-D3(BJ)": -0.96, "rev-vdW-DF2": -0.68, "RPBE": 0.1, "ωB97M-V": -0.6}, {"member": "AsH₃(g) → AsH₂* + H*", "note": "Its reaction energy is for the product in which AsH₂ goes to the Ge atom and H to the Si atom, and its other values are for a path on which AsH₂ goes to the Si atom and H to the Ge atom.", "r²SCAN+rVV10": -0.32, "CCSD(T) on a cluster": -0.18, "HSE06-D3(BJ)": -0.43, "rev-vdW-DF2": -0.19, "RPBE": 0.22, "ωB97M-V": -0.11}, {"member": "BCl₃(g) → BCl₂* + Cl*", "note": "A path with no barrier was found."}, {"member": "BH₃(g) → BH₂* + H*", "note": "Its own record lists a doubt.", "r²SCAN+rVV10": -1.94, "CCSD(T) on a cluster": -1.85, "HSE06-D3(BJ)": -1.91, "rev-vdW-DF2": -1.66, "RPBE": -1.33, "ωB97M-V": -1.88}, {"member": "B₂H₆(g) → BH₃* + BH₃(g)", "note": "The path rises with no saddle."}, {"member": "Ga(CH₃)₃(g) → Ga(CH₃)₂* + CH₃*", "note": "A path with no barrier was found."}, {"member": "GaCl₃(g) → GaCl₂* + Cl*", "note": "A path with no barrier was found."}, {"member": "GeCl₄(g) → GeCl₃* + Cl*", "r²SCAN+rVV10": -0.33, "HSE06-D3(BJ)": -0.46, "rev-vdW-DF2": -0.37, "RPBE": 0.37, "ωB97M-V on a cluster": -0.39}, {"member": "GeH₄(g) → GeH₃* + H*", "r²SCAN+rVV10": -0.02, "CCSD(T) on a cluster": 0.14, "HSE06-D3(BJ)": -0.09, "rev-vdW-DF2": 0.06, "RPBE": 0.43, "ωB97M-V": 0.07}, {"member": "Ge₂H₆(g) → GeH₃* + GeH₃*", "note": "Its own record lists a doubt. Its reaction energy is for the product in which GeH₃ goes to the Ge atom and GeH₃ to the Si atom, and its other values are for a path on which GeH₃ goes to the Si atom and GeH₃ to the Ge atom.", "r²SCAN+rVV10": 0.19, "HSE06-D3(BJ)": 0.05, "rev-vdW-DF2": 0.18, "RPBE": 0.77, "ωB97M-V": 0.29}, {"member": "Ge₂H₆(g) → Ge₂H₅* + H*", "r²SCAN+rVV10": -0.26, "HSE06-D3(BJ)": -0.39, "rev-vdW-DF2": -0.19, "RPBE": 0.37, "ωB97M-V": -0.2}, {"member": "H₂O(g) → OH* + H*", "r²SCAN+rVV10": -0.47, "CCSD(T) on a cluster": -0.28, "HSE06-D3(BJ)": -0.31, "rev-vdW-DF2": -0.3, "RPBE": 0.09, "ωB97M-V": -0.36}, {"member": "NH₃(g) → NH₂* + H*", "r²SCAN+rVV10": -0.5, "CCSD(T) on a cluster": -0.34, "HSE06-D3(BJ)": -0.38, "rev-vdW-DF2": -0.34, "RPBE": 0.08, "ωB97M-V": -0.36}, {"member": "PH₃(g) → PH₂* + H*", "r²SCAN+rVV10": -0.48, "CCSD(T) on a cluster": -0.26, "HSE06-D3(BJ)": -0.51, "rev-vdW-DF2": -0.33, "RPBE": 0.08, "ωB97M-V": -0.17}, {"member": "SbH₃(g) → SbH₂* + H*", "r²SCAN+rVV10": -0.52, "CCSD(T) on a cluster": -0.41, "HSE06-D3(BJ)": -0.62, "rev-vdW-DF2": -0.45, "RPBE": -0.03, "ωB97M-V": -0.41}, {"member": "SiCl₄(g) → SiCl₃* + Cl*", "r²SCAN+rVV10": -0.03, "HSE06-D3(BJ)": -0.21, "rev-vdW-DF2": -0.03, "RPBE": 0.72, "ωB97M-V": -0.12}, {"member": "SiHCl₃(g) → SiCl₃* + H*", "note": "Its reaction energy is for the product in which SiCl₃ goes to the Ge atom and H to the Si atom, and its other values are for a path on which SiCl₃ goes to the Si atom and H to the Ge atom.", "r²SCAN+rVV10": 0.23, "HSE06-D3(BJ)": 0.05, "rev-vdW-DF2": 0.29, "RPBE": 0.96, "ωB97M-V": 0.26}, {"member": "SiHCl₃(g) → SiHCl₂* + Cl*", "r²SCAN+rVV10": -0.17, "HSE06-D3(BJ)": -0.33, "rev-vdW-DF2": -0.12, "RPBE": 0.51, "ωB97M-V": -0.25}, {"member": "SiH₂Cl₂(g) → SiHCl₂* + H*", "r²SCAN+rVV10": -0.21, "HSE06-D3(BJ)": -0.33, "rev-vdW-DF2": -0.1, "RPBE": 0.47, "ωB97M-V": -0.15}, {"member": "SiH₂Cl₂(g) → SiH₂Cl* + Cl*", "r²SCAN+rVV10": -0.31, "HSE06-D3(BJ)": -0.44, "rev-vdW-DF2": -0.23, "RPBE": 0.3, "ωB97M-V": -0.36}, {"member": "SiH₃CH₃(g) → SiH₂CH₃* + H*", "r²SCAN+rVV10": -0.22, "CCSD(T) on a cluster": -0.1, "HSE06-D3(BJ)": -0.29, "rev-vdW-DF2": -0.08, "RPBE": 0.4, "ωB97M-V": -0.16}, {"member": "SiH₃CH₃(g) → SiH₃* + CH₃*", "r²SCAN+rVV10": 0.82, "CCSD(T) on a cluster": 0.91, "HSE06-D3(BJ)": 0.69, "rev-vdW-DF2": 0.84, "RPBE": 1.54, "ωB97M-V": 0.8}, {"member": "SiH₃Cl(g) → SiH₂Cl* + H*", "r²SCAN+rVV10": -0.31, "CCSD(T) on a cluster": -0.16, "HSE06-D3(BJ)": -0.38, "rev-vdW-DF2": -0.15, "RPBE": 0.29, "ωB97M-V": -0.21}, {"member": "SiH₃Cl(g) → SiH₃* + Cl*", "r²SCAN+rVV10": -0.23, "CCSD(T) on a cluster": -0.17, "HSE06-D3(BJ)": -0.34, "rev-vdW-DF2": -0.16, "RPBE": 0.34, "ωB97M-V": -0.26}, {"member": "SiH₄(g) → SiH₃* + H*", "r²SCAN+rVV10": -0.08, "CCSD(T) on a cluster": 0.07, "HSE06-D3(BJ)": -0.13, "rev-vdW-DF2": 0.06, "RPBE": 0.42, "ωB97M-V": 0.02}, {"member": "Si₂H₆(g) → SiH₃* + SiH₃*", "r²SCAN+rVV10": 0.14, "CCSD(T) on a cluster": 0.14, "HSE06-D3(BJ)": -0.13, "rev-vdW-DF2": 0.18, "RPBE": 1.07, "ωB97M-V": 0.02}, {"member": "Si₂H₆(g) → Si₂H₅* + H*", "r²SCAN+rVV10": -0.28, "CCSD(T) on a cluster": -0.2, "HSE06-D3(BJ)": -0.4, "rev-vdW-DF2": -0.16, "RPBE": 0.39, "ωB97M-V": -0.24}, {"member": "Si₃H₈(g) → SiH(SiH₃)₂* + H*", "r²SCAN+rVV10": -0.33, "HSE06-D3(BJ)": -0.5, "rev-vdW-DF2": -0.25, "RPBE": 0.41, "ωB97M-V": -0.28}, {"member": "Si₃H₈(g) → Si₂H₅* + SiH₃*", "r²SCAN+rVV10": -0.22, "HSE06-D3(BJ)": -0.53, "rev-vdW-DF2": -0.21, "RPBE": 0.87, "ωB97M-V": -0.39}, {"member": "SnCl₄(g) → SnCl₃* + Cl*", "note": "A path with no barrier was found."}, {"member": "SnH₄(g) → SnH₃* + H*", "r²SCAN+rVV10": -0.6, "CCSD(T) on a cluster": -0.55, "HSE06-D3(BJ)": -0.7, "rev-vdW-DF2": -0.48, "RPBE": -0.07, "ωB97M-V": -0.59}], "agreement": {"margin": 0.03, "all methods but RPBE and CCSD(T) on a cluster and ωB97M-V on a cluster": {"on_each_member's_sign": {"agree": 22, "disagree": 3, "too_close_to_tell": 1}, "on_each_pair's_order": {"agree": 234, "disagree": 48, "too_close_to_tell": 43}}, "all methods": {"on_each_member's_sign": {"agree": 5, "disagree": 20, "too_close_to_tell": 1}, "on_each_pair's_order": {"agree": 206, "disagree": 76, "too_close_to_tell": 43}}, "HSE06-D3(BJ) against r²SCAN+rVV10": {"on_each_member's_sign": {"agree": 23, "disagree": 1, "too_close_to_tell": 2}, "on_each_pair's_order": {"agree": 262, "disagree": 22, "too_close_to_tell": 41}, "mean_difference": -0.104, "mean_absolute_difference_as_percent_of_the_mean_size": 33.1, "mean_absolute_difference_in_changes_between_members_as_percent_of_their_mean_size": 22.9}, "rev-vdW-DF2 against r²SCAN+rVV10": {"on_each_member's_sign": {"agree": 23, "disagree": 1, "too_close_to_tell": 2}, "on_each_pair's_order": {"agree": 279, "disagree": 7, "too_close_to_tell": 39}, "mean_difference": 0.0927, "mean_absolute_difference_as_percent_of_the_mean_size": 25.0, "mean_absolute_difference_in_changes_between_members_as_percent_of_their_mean_size": 17.4}, "ωB97M-V against r²SCAN+rVV10": {"on_each_member's_sign": {"agree": 21, "disagree": 0, "too_close_to_tell": 4}, "on_each_pair's_order": {"agree": 234, "disagree": 25, "too_close_to_tell": 41}, "mean_difference": 0.0524, "mean_absolute_difference_as_percent_of_the_mean_size": 25.0, "mean_absolute_difference_in_changes_between_members_as_percent_of_their_mean_size": 26.5}, "RPBE against r²SCAN+rVV10": {"on_each_member's_sign": {"agree": 6, "disagree": 17, "too_close_to_tell": 3}, "on_each_pair's_order": {"agree": 267, "disagree": 16, "too_close_to_tell": 42}, "mean_difference": 0.656, "mean_absolute_difference_as_percent_of_the_mean_size": 169.8, "mean_absolute_difference_in_changes_between_members_as_percent_of_their_mean_size": 34.6}, "CCSD(T) on a cluster against r²SCAN+rVV10": {"on_each_member's_sign": {"agree": 13, "disagree": 1, "too_close_to_tell": 1}, "on_each_pair's_order": {"agree": 93, "disagree": 0, "too_close_to_tell": 12}, "mean_difference": 0.118, "mean_absolute_difference_as_percent_of_the_mean_size": 25.5, "mean_absolute_difference_in_changes_between_members_as_percent_of_their_mean_size": 12.1}}}, {"quantity": "the adsorption energy, in eV", "methods_and_checks": [{"for": ["AsH₂C(CH₃)₃(g) → AsHC(CH₃)₃* + H*", "BCl₃(g) → BCl₂* + Cl*", "B₂H₆(g) → BH₃* + BH₃(g)", "Ge₂H₆(g) → GeH₃* + GeH₃*", "Ge₂H₆(g) → Ge₂H₅* + H*", "SiCl₄(g) → SiCl₃* + Cl*", "SiHCl₃(g) → SiCl₃* + H*", "SiHCl₃(g) → SiHCl₂* + Cl*", "SiH₂Cl₂(g) → SiHCl₂* + H*", "SiH₂Cl₂(g) → SiH₂Cl* + Cl*", "Si₃H₈(g) → SiH(SiH₃)₂* + H*", "Si₃H₈(g) → Si₂H₅* + SiH₃*"], "about": "Plane-wave PAW DFT on slabs in the DFT code, with no zero-point terms. A learned potential proposed the structures, r²SCAN+rVV10 converged them, and any other method is a single point on those. This sort of step missed our check against measurements. Against 3 measured activation energies of hydrides' and HCl's sticking on Si(001) and Ge(001), with zero-point terms added and the lowest of our mechanisms for each, r²SCAN+rVV10 was off by 0.33 eV on average (98% of their mean size), and too low in each. On the same structures the error was 0.26 eV (77%) in HSE06-D3(BJ), 0.21 eV (62%) in rev-vdW-DF2, 0.19 eV (57%) in RPBE. An apparent activation energy of sticking is only a rough measure of the saddle's energy from the gas. RPBE has no dispersion term, so can put a state that dispersion binds, as it does a large adsorbed molecule, far too high. The methods' agreement is therefore also counted without it."}, {"for": ["AsH₃(g) → AsH₂* + H*", "BH₃(g) → BH₂* + H*", "Ga(CH₃)₃(g) → Ga(CH₃)₂* + CH₃*", "GeCl₄(g) → GeCl₃* + Cl*", "GeH₄(g) → GeH₃* + H*", "H₂O(g) → OH* + H*", "NH₃(g) → NH₂* + H*", "PH₃(g) → PH₂* + H*", "SbH₃(g) → SbH₂* + H*", "SiH₃CH₃(g) → SiH₂CH₃* + H*", "SiH₃CH₃(g) → SiH₃* + CH₃*", "SiH₃Cl(g) → SiH₂Cl* + H*", "SiH₃Cl(g) → SiH₃* + Cl*", "SiH₄(g) → SiH₃* + H*", "Si₂H₆(g) → SiH₃* + SiH₃*", "Si₂H₆(g) → Si₂H₅* + H*", "SnH₄(g) → SnH₃* + H*"], "about": "Plane-wave PAW DFT on slabs in the DFT code, with no zero-point terms. A learned potential proposed the structures, r²SCAN+rVV10 converged them, and any other method is a single point on those. This sort of step missed our check against measurements. Against 3 measured activation energies of hydrides' and HCl's sticking on Si(001) and Ge(001), with zero-point terms added and the lowest of our mechanisms for each, r²SCAN+rVV10 was off by 0.33 eV on average (98% of their mean size), and too low in each. On the same structures the error was 0.26 eV (77%) in HSE06-D3(BJ), 0.21 eV (62%) in rev-vdW-DF2, 0.19 eV (57%) in RPBE. An apparent activation energy of sticking is only a rough measure of the saddle's energy from the gas. RPBE has no dispersion term, so can put a state that dispersion binds, as it does a large adsorbed molecule, far too high. The methods' agreement is therefore also counted without it. A value “on a cluster” is a hybrid's on the slab, corrected to the named method on a cluster that is cut from it, and so isn't independent of that hybrid's."}], "members": [{"member": "AsH₂C(CH₃)₃(g) → AsHC(CH₃)₃* + H*", "note": "Its reaction energy is for the product in which AsHC(CH₃)₃ goes to the Ge atom and H to the Si atom, and its other values are for a path on which AsHC(CH₃)₃ goes to the Si atom and H to the Ge atom.", "r²SCAN+rVV10": -1.38, "HSE06-D3(BJ)": -1.6, "rev-vdW-DF2": -1.22, "RPBE": -0.43, "ωB97M-V": -1.47}, {"member": "AsH₃(g) → AsH₂* + H*", "note": "Its reaction energy is for the product in which AsH₂ goes to the Ge atom and H to the Si atom, and its other values are for a path on which AsH₂ goes to the Si atom and H to the Ge atom.", "r²SCAN+rVV10": -0.89, "CCSD(T) on a cluster": -0.88, "HSE06-D3(BJ)": -1.07, "rev-vdW-DF2": -0.77, "RPBE": -0.35, "ωB97M-V": -0.94}, {"member": "BCl₃(g) → BCl₂* + Cl*", "r²SCAN+rVV10": -0.38, "HSE06-D3(BJ)": -0.5, "rev-vdW-DF2": -0.38, "RPBE": 0.18, "ωB97M-V": -0.5}, {"member": "BH₃(g) → BH₂* + H*", "note": "Its own record lists a doubt.", "r²SCAN+rVV10": -2.01, "CCSD(T) on a cluster": -1.86, "HSE06-D3(BJ)": -1.99, "rev-vdW-DF2": -1.74, "RPBE": -1.41, "ωB97M-V": -1.89}, {"member": "B₂H₆(g) → BH₃* + BH₃(g)", "note": "Its own record lists a doubt. Its largest rise ends at a product far above its lowest.", "r²SCAN+rVV10": -0.35, "HSE06-D3(BJ)": -0.42, "rev-vdW-DF2": -0.34, "RPBE": 0.15, "ωB97M-V": -0.43}, {"member": "Ga(CH₃)₃(g) → Ga(CH₃)₂* + CH₃*", "r²SCAN+rVV10": -0.72, "HSE06-D3(BJ)": -0.79, "rev-vdW-DF2": -0.62, "RPBE": 0.22, "ωB97M-V on a cluster": -0.72}, {"member": "GeCl₄(g) → GeCl₃* + Cl*", "r²SCAN+rVV10": -0.42, "HSE06-D3(BJ)": -0.59, "rev-vdW-DF2": -0.43, "RPBE": 0.2, "ωB97M-V on a cluster": -0.57}, {"member": "GeH₄(g) → GeH₃* + H*", "r²SCAN+rVV10": -0.39, "CCSD(T) on a cluster": -0.35, "HSE06-D3(BJ)": -0.47, "rev-vdW-DF2": -0.36, "RPBE": 0.0, "ωB97M-V": -0.44}, {"member": "Ge₂H₆(g) → GeH₃* + GeH₃*", "note": "Its own record lists a doubt. Its reaction energy is for the product in which GeH₃ goes to the Ge atom and GeH₃ to the Si atom, and its other values are for a path on which GeH₃ goes to the Si atom and GeH₃ to the Ge atom.", "r²SCAN+rVV10": -0.55, "HSE06-D3(BJ)": -0.7, "rev-vdW-DF2": -0.51, "RPBE": 0.05, "ωB97M-V": -0.64}, {"member": "Ge₂H₆(g) → Ge₂H₅* + H*", "r²SCAN+rVV10": -0.55, "HSE06-D3(BJ)": -0.71, "rev-vdW-DF2": -0.5, "RPBE": 0.07, "ωB97M-V": -0.65}, {"member": "H₂O(g) → OH* + H*", "r²SCAN+rVV10": -0.8, "CCSD(T) on a cluster": -0.76, "HSE06-D3(BJ)": -0.75, "rev-vdW-DF2": -0.67, "RPBE": -0.34, "ωB97M-V": -0.88}, {"member": "NH₃(g) → NH₂* + H*", "r²SCAN+rVV10": -1.46, "CCSD(T) on a cluster": -1.46, "HSE06-D3(BJ)": -1.46, "rev-vdW-DF2": -1.32, "RPBE": -0.94, "ωB97M-V": -1.55}, {"member": "PH₃(g) → PH₂* + H*", "r²SCAN+rVV10": -1.18, "CCSD(T) on a cluster": -1.13, "HSE06-D3(BJ)": -1.3, "rev-vdW-DF2": -1.06, "RPBE": -0.63, "ωB97M-V": -1.16}, {"member": "SbH₃(g) → SbH₂* + H*", "r²SCAN+rVV10": -0.84, "CCSD(T) on a cluster": -0.85, "HSE06-D3(BJ)": -1.07, "rev-vdW-DF2": -0.72, "RPBE": -0.31, "ωB97M-V": -0.91}, {"member": "SiCl₄(g) → SiCl₃* + Cl*", "r²SCAN+rVV10": -0.4, "HSE06-D3(BJ)": -0.57, "rev-vdW-DF2": -0.4, "RPBE": 0.2, "ωB97M-V": -0.52}, {"member": "SiHCl₃(g) → SiCl₃* + H*", "note": "Its reaction energy is for the product in which SiCl₃ goes to the Ge atom and H to the Si atom, and its other values are for a path on which SiCl₃ goes to the Si atom and H to the Ge atom.", "r²SCAN+rVV10": -0.39, "HSE06-D3(BJ)": -0.54, "rev-vdW-DF2": -0.39, "RPBE": 0.15, "ωB97M-V": -0.53}, {"member": "SiHCl₃(g) → SiHCl₂* + Cl*", "r²SCAN+rVV10": -0.39, "HSE06-D3(BJ)": -0.54, "rev-vdW-DF2": -0.39, "RPBE": 0.16, "ωB97M-V": -0.52}, {"member": "SiH₂Cl₂(g) → SiHCl₂* + H*", "r²SCAN+rVV10": -0.39, "HSE06-D3(BJ)": -0.52, "rev-vdW-DF2": -0.36, "RPBE": 0.15, "ωB97M-V": -0.44}, {"member": "SiH₂Cl₂(g) → SiH₂Cl* + Cl*", "r²SCAN+rVV10": -0.43, "HSE06-D3(BJ)": -0.56, "rev-vdW-DF2": -0.42, "RPBE": 0.13, "ωB97M-V": -0.58}, {"member": "SiH₃CH₃(g) → SiH₂CH₃* + H*", "r²SCAN+rVV10": -0.53, "CCSD(T) on a cluster": -0.52, "HSE06-D3(BJ)": -0.63, "rev-vdW-DF2": -0.48, "RPBE": -0.01, "ωB97M-V": -0.6}, {"member": "SiH₃CH₃(g) → SiH₃* + CH₃*", "r²SCAN+rVV10": -0.54, "CCSD(T) on a cluster": -0.55, "HSE06-D3(BJ)": -0.66, "rev-vdW-DF2": -0.51, "RPBE": 0.13, "ωB97M-V": -0.63}, {"member": "SiH₃Cl(g) → SiH₂Cl* + H*", "r²SCAN+rVV10": -0.45, "CCSD(T) on a cluster": -0.41, "HSE06-D3(BJ)": -0.57, "rev-vdW-DF2": -0.4, "RPBE": 0.01, "ωB97M-V": -0.5}, {"member": "SiH₃Cl(g) → SiH₃* + Cl*", "r²SCAN+rVV10": -0.43, "CCSD(T) on a cluster": -0.46, "HSE06-D3(BJ)": -0.53, "rev-vdW-DF2": -0.42, "RPBE": 0.07, "ωB97M-V": -0.56}, {"member": "SiH₄(g) → SiH₃* + H*", "r²SCAN+rVV10": -0.36, "CCSD(T) on a cluster": -0.34, "HSE06-D3(BJ)": -0.45, "rev-vdW-DF2": -0.32, "RPBE": 0.05, "ωB97M-V": -0.43}, {"member": "Si₂H₆(g) → SiH₃* + SiH₃*", "r²SCAN+rVV10": -0.52, "CCSD(T) on a cluster": -0.57, "HSE06-D3(BJ)": -0.7, "rev-vdW-DF2": -0.51, "RPBE": 0.25, "ωB97M-V": -0.64}, {"member": "Si₂H₆(g) → Si₂H₅* + H*", "r²SCAN+rVV10": -0.51, "CCSD(T) on a cluster": -0.54, "HSE06-D3(BJ)": -0.67, "rev-vdW-DF2": -0.46, "RPBE": 0.13, "ωB97M-V": -0.62}, {"member": "Si₃H₈(g) → SiH(SiH₃)₂* + H*", "r²SCAN+rVV10": -0.62, "HSE06-D3(BJ)": -0.84, "rev-vdW-DF2": -0.6, "RPBE": 0.14, "ωB97M-V": -0.76}, {"member": "Si₃H₈(g) → Si₂H₅* + SiH₃*", "r²SCAN+rVV10": -0.61, "HSE06-D3(BJ)": -0.82, "rev-vdW-DF2": -0.59, "RPBE": 0.2, "ωB97M-V": -0.76}, {"member": "SnH₄(g) → SnH₃* + H*", "r²SCAN+rVV10": -0.65, "CCSD(T) on a cluster": -0.67, "HSE06-D3(BJ)": -0.81, "rev-vdW-DF2": -0.57, "RPBE": 0.07, "ωB97M-V": -0.72}], "agreement": {"margin": 0.03, "all methods but RPBE and CCSD(T) on a cluster and ωB97M-V on a cluster": {"on_each_member's_sign": {"agree": 29, "disagree": 0}, "on_each_pair's_order": {"agree": 329, "disagree": 9, "too_close_to_tell": 68}}, "all methods": {"on_each_member's_sign": {"agree": 7, "disagree": 19, "too_close_to_tell": 3}, "on_each_pair's_order": {"agree": 217, "disagree": 104, "too_close_to_tell": 85}}, "HSE06-D3(BJ) against r²SCAN+rVV10": {"on_each_member's_sign": {"agree": 29, "disagree": 0}, "on_each_pair's_order": {"agree": 336, "disagree": 6, "too_close_to_tell": 64}, "mean_difference": -0.127, "mean_absolute_difference_as_percent_of_the_mean_size": 20.0, "mean_absolute_difference_in_changes_between_members_as_percent_of_their_mean_size": 20.0}, "rev-vdW-DF2 against r²SCAN+rVV10": {"on_each_member's_sign": {"agree": 29, "disagree": 0}, "on_each_pair's_order": {"agree": 342, "disagree": 0, "too_close_to_tell": 64}, "mean_difference": 0.0579, "mean_absolute_difference_as_percent_of_the_mean_size": 8.9, "mean_absolute_difference_in_changes_between_members_as_percent_of_their_mean_size": 17.8}, "ωB97M-V against r²SCAN+rVV10": {"on_each_member's_sign": {"agree": 27, "disagree": 0}, "on_each_pair's_order": {"agree": 296, "disagree": 1, "too_close_to_tell": 54}, "mean_difference": -0.0841, "mean_absolute_difference_as_percent_of_the_mean_size": 14.2, "mean_absolute_difference_in_changes_between_members_as_percent_of_their_mean_size": 14.6}, "RPBE against r²SCAN+rVV10": {"on_each_member's_sign": {"agree": 7, "disagree": 19, "too_close_to_tell": 3}, "on_each_pair's_order": {"agree": 237, "disagree": 73, "too_close_to_tell": 96}, "mean_difference": 0.601, "mean_absolute_difference_as_percent_of_the_mean_size": 91.1, "mean_absolute_difference_in_changes_between_members_as_percent_of_their_mean_size": 39.9}, "CCSD(T) on a cluster against r²SCAN+rVV10": {"on_each_member's_sign": {"agree": 15, "disagree": 0}, "on_each_pair's_order": {"agree": 96, "disagree": 0, "too_close_to_tell": 9}, "mean_difference": 0.014, "mean_absolute_difference_as_percent_of_the_mean_size": 4.4, "mean_absolute_difference_in_changes_between_members_as_percent_of_their_mean_size": 10.7}, "ωB97M-V on a cluster against r²SCAN+rVV10": {"on_each_member's_sign": {"agree": 2, "disagree": 0}, "on_each_pair's_order": {"agree": 1, "disagree": 0}, "mean_difference": -0.075, "mean_absolute_difference_as_percent_of_the_mean_size": 13.2, "mean_absolute_difference_in_changes_between_members_as_percent_of_their_mean_size": 50.0}}}, {"quantity": "the reaction energy, in eV", "methods_and_checks": [{"for": ["AsH₂C(CH₃)₃(g) → AsHC(CH₃)₃* + H*", "BCl₃(g) → BCl₂* + Cl*", "B₂H₆(g) → BH₃* + BH₃(g)", "GaCl₃(g) → GaCl₂* + Cl*", "Ge₂H₆(g) → GeH₃* + GeH₃*", "Ge₂H₆(g) → Ge₂H₅* + H*", "SiCl₄(g) → SiCl₃* + Cl*", "SiHCl₃(g) → SiCl₃* + H*", "SiHCl₃(g) → SiHCl₂* + Cl*", "SiH₂Cl₂(g) → SiHCl₂* + H*", "SiH₂Cl₂(g) → SiH₂Cl* + Cl*", "Si₃H₈(g) → SiH(SiH₃)₂* + H*", "Si₃H₈(g) → Si₂H₅* + SiH₃*", "SnCl₄(g) → SnCl₃* + Cl*"], "about": "Plane-wave PAW DFT on slabs in the DFT code, with no zero-point terms. A learned potential proposed the structures, r²SCAN+rVV10 converged them, and any other method is a single point on those. This sort of step missed our check against measurements. Against 3 measured activation energies of hydrides' and HCl's sticking on Si(001) and Ge(001), with zero-point terms added and the lowest of our mechanisms for each, r²SCAN+rVV10 was off by 0.33 eV on average (98% of their mean size), and too low in each. On the same structures the error was 0.26 eV (77%) in HSE06-D3(BJ), 0.21 eV (62%) in rev-vdW-DF2, 0.19 eV (57%) in RPBE. An apparent activation energy of sticking is only a rough measure of the saddle's energy from the gas. RPBE has no dispersion term, so can put a state that dispersion binds, as it does a large adsorbed molecule, far too high. The methods' agreement is therefore also counted without it."}, {"for": ["AsH₃(g) → AsH₂* + H*", "BH₃(g) → BH₂* + H*", "Ga(CH₃)₃(g) → Ga(CH₃)₂* + CH₃*", "GeCl₄(g) → GeCl₃* + Cl*", "GeH₄(g) → GeH₃* + H*", "H₂O(g) → OH* + H*", "NH₃(g) → NH₂* + H*", "PH₃(g) → PH₂* + H*", "SbH₃(g) → SbH₂* + H*", "SiH₃CH₃(g) → SiH₂CH₃* + H*", "SiH₃CH₃(g) → SiH₃* + CH₃*", "SiH₃Cl(g) → SiH₂Cl* + H*", "SiH₃Cl(g) → SiH₃* + Cl*", "SiH₄(g) → SiH₃* + H*", "Si₂H₆(g) → SiH₃* + SiH₃*", "Si₂H₆(g) → Si₂H₅* + H*", "SnH₄(g) → SnH₃* + H*"], "about": "Plane-wave PAW DFT on slabs in the DFT code, with no zero-point terms. A learned potential proposed the structures, r²SCAN+rVV10 converged them, and any other method is a single point on those. This sort of step missed our check against measurements. Against 3 measured activation energies of hydrides' and HCl's sticking on Si(001) and Ge(001), with zero-point terms added and the lowest of our mechanisms for each, r²SCAN+rVV10 was off by 0.33 eV on average (98% of their mean size), and too low in each. On the same structures the error was 0.26 eV (77%) in HSE06-D3(BJ), 0.21 eV (62%) in rev-vdW-DF2, 0.19 eV (57%) in RPBE. An apparent activation energy of sticking is only a rough measure of the saddle's energy from the gas. RPBE has no dispersion term, so can put a state that dispersion binds, as it does a large adsorbed molecule, far too high. The methods' agreement is therefore also counted without it. A value “on a cluster” is a hybrid's on the slab, corrected to the named method on a cluster that is cut from it, and so isn't independent of that hybrid's."}], "members": [{"member": "AsH₂C(CH₃)₃(g) → AsHC(CH₃)₃* + H*", "note": "Its reaction energy is for the product in which AsHC(CH₃)₃ goes to the Ge atom and H to the Si atom, and its other values are for a path on which AsHC(CH₃)₃ goes to the Si atom and H to the Ge atom.", "r²SCAN+rVV10": -2.47, "HSE06-D3(BJ)": -2.6, "rev-vdW-DF2": -2.2, "RPBE": -1.47, "ωB97M-V": -2.61}, {"member": "AsH₃(g) → AsH₂* + H*", "note": "Its reaction energy is for the product in which AsH₂ goes to the Ge atom and H to the Si atom, and its other values are for a path on which AsH₂ goes to the Si atom and H to the Ge atom.", "r²SCAN+rVV10": -2.34, "HSE06-D3(BJ)": -2.43, "rev-vdW-DF2": -2.06, "RPBE": -1.68, "ωB97M-V": -2.44}, {"member": "BCl₃(g) → BCl₂* + Cl*", "r²SCAN+rVV10": -2.09, "HSE06-D3(BJ)": -2.19, "rev-vdW-DF2": -1.82, "RPBE": -1.19, "ωB97M-V": -2.26}, {"member": "BH₃(g) → BH₂* + H*", "note": "Its own record lists a doubt.", "r²SCAN+rVV10": -2.19, "CCSD(T) on a cluster": -2.03, "HSE06-D3(BJ)": -2.18, "rev-vdW-DF2": -1.98, "RPBE": -1.6, "ωB97M-V": -2.09}, {"member": "B₂H₆(g) → BH₃* + BH₃(g)", "note": "Its own record lists a doubt. Its largest rise ends at a product far above its lowest.", "r²SCAN+rVV10": 0.15, "HSE06-D3(BJ)": 0.19, "rev-vdW-DF2": 0.31, "RPBE": 0.52, "ωB97M-V": 0.02}, {"member": "Ga(CH₃)₃(g) → Ga(CH₃)₂* + CH₃*", "r²SCAN+rVV10": -2.75, "HSE06-D3(BJ)": -2.88, "rev-vdW-DF2": -2.49, "RPBE": -1.8, "ωB97M-V on a cluster": -2.84}, {"member": "GaCl₃(g) → GaCl₂* + Cl*", "note": "Its own record lists a doubt.", "r²SCAN+rVV10": -2.63, "HSE06-D3(BJ)": -2.77, "rev-vdW-DF2": -2.39, "RPBE": -1.7, "ωB97M-V": -2.77}, {"member": "GeCl₄(g) → GeCl₃* + Cl*", "r²SCAN+rVV10": -3.07, "HSE06-D3(BJ)": -3.29, "rev-vdW-DF2": -2.87, "RPBE": -1.89, "ωB97M-V on a cluster": -3.25}, {"member": "GeH₄(g) → GeH₃* + H*", "r²SCAN+rVV10": -2.26, "CCSD(T) on a cluster": -2.35, "HSE06-D3(BJ)": -2.35, "rev-vdW-DF2": -1.99, "RPBE": -1.6, "ωB97M-V": -2.38}, {"member": "Ge₂H₆(g) → GeH₃* + GeH₃*", "note": "Its own record lists a doubt. Its reaction energy is for the product in which GeH₃ goes to the Ge atom and GeH₃ to the Si atom, and its other values are for a path on which GeH₃ goes to the Si atom and GeH₃ to the Ge atom.", "r²SCAN+rVV10": -2.43, "HSE06-D3(BJ)": -2.64, "rev-vdW-DF2": -2.17, "RPBE": -1.54, "ωB97M-V": -2.57}, {"member": "Ge₂H₆(g) → Ge₂H₅* + H*", "r²SCAN+rVV10": -2.42, "HSE06-D3(BJ)": -2.6, "rev-vdW-DF2": -2.15, "RPBE": -1.45, "ωB97M-V": -2.6}, {"member": "H₂O(g) → OH* + H*", "r²SCAN+rVV10": -2.44, "CCSD(T) on a cluster": -2.43, "HSE06-D3(BJ)": -2.29, "rev-vdW-DF2": -2.09, "RPBE": -1.77, "ωB97M-V": -2.52}, {"member": "NH₃(g) → NH₂* + H*", "r²SCAN+rVV10": -2.09, "CCSD(T) on a cluster": -2.12, "HSE06-D3(BJ)": -2.01, "rev-vdW-DF2": -1.78, "RPBE": -1.41, "ωB97M-V": -2.21}, {"member": "PH₃(g) → PH₂* + H*", "r²SCAN+rVV10": -2.12, "CCSD(T) on a cluster": -2.17, "HSE06-D3(BJ)": -2.19, "rev-vdW-DF2": -1.83, "RPBE": -1.45, "ωB97M-V": -2.2}, {"member": "SbH₃(g) → SbH₂* + H*", "r²SCAN+rVV10": -2.55, "CCSD(T) on a cluster": -2.65, "HSE06-D3(BJ)": -2.68, "rev-vdW-DF2": -2.26, "RPBE": -1.82, "ωB97M-V": -2.65}, {"member": "SiCl₄(g) → SiCl₃* + Cl*", "r²SCAN+rVV10": -2.36, "HSE06-D3(BJ)": -2.61, "rev-vdW-DF2": -2.16, "RPBE": -1.24, "ωB97M-V": -2.56}, {"member": "SiHCl₃(g) → SiCl₃* + H*", "note": "Its reaction energy is for the product in which SiCl₃ goes to the Ge atom and H to the Si atom, and its other values are for a path on which SiCl₃ goes to the Si atom and H to the Ge atom.", "r²SCAN+rVV10": -2.31, "HSE06-D3(BJ)": -2.5, "rev-vdW-DF2": -2.06, "RPBE": -1.26, "ωB97M-V": -2.49}, {"member": "SiHCl₃(g) → SiHCl₂* + Cl*", "r²SCAN+rVV10": -2.25, "HSE06-D3(BJ)": -2.48, "rev-vdW-DF2": -2.04, "RPBE": -1.19, "ωB97M-V": -2.44}, {"member": "SiH₂Cl₂(g) → SiHCl₂* + H*", "r²SCAN+rVV10": -2.23, "HSE06-D3(BJ)": -2.36, "rev-vdW-DF2": -1.96, "RPBE": -1.37, "ωB97M-V": -2.36}, {"member": "SiH₂Cl₂(g) → SiH₂Cl* + Cl*", "r²SCAN+rVV10": -2.19, "HSE06-D3(BJ)": -2.37, "rev-vdW-DF2": -1.95, "RPBE": -1.28, "ωB97M-V": -2.34}, {"member": "SiH₃CH₃(g) → SiH₂CH₃* + H*", "r²SCAN+rVV10": -2.18, "CCSD(T) on a cluster": -2.28, "HSE06-D3(BJ)": -2.28, "rev-vdW-DF2": -1.91, "RPBE": -1.39, "ωB97M-V": -2.3}, {"member": "SiH₃CH₃(g) → SiH₃* + CH₃*", "r²SCAN+rVV10": -2.18, "CCSD(T) on a cluster": -2.28, "HSE06-D3(BJ)": -2.31, "rev-vdW-DF2": -1.93, "RPBE": -1.41, "ωB97M-V": -2.31}, {"member": "SiH₃Cl(g) → SiH₂Cl* + H*", "r²SCAN+rVV10": -2.18, "CCSD(T) on a cluster": -2.27, "HSE06-D3(BJ)": -2.29, "rev-vdW-DF2": -1.91, "RPBE": -1.45, "ωB97M-V": -2.3}, {"member": "SiH₃Cl(g) → SiH₃* + Cl*", "r²SCAN+rVV10": -2.19, "CCSD(T) on a cluster": -2.25, "HSE06-D3(BJ)": -2.32, "rev-vdW-DF2": -1.95, "RPBE": -1.45, "ωB97M-V": -2.3}, {"member": "SiH₄(g) → SiH₃* + H*", "r²SCAN+rVV10": -2.13, "CCSD(T) on a cluster": -2.2, "HSE06-D3(BJ)": -2.22, "rev-vdW-DF2": -1.85, "RPBE": -1.48, "ωB97M-V": -2.23}, {"member": "Si₂H₆(g) → SiH₃* + SiH₃*", "r²SCAN+rVV10": -2.41, "CCSD(T) on a cluster": -2.55, "HSE06-D3(BJ)": -2.6, "rev-vdW-DF2": -2.16, "RPBE": -1.54, "ωB97M-V": -2.55}, {"member": "Si₂H₆(g) → Si₂H₅* + H*", "r²SCAN+rVV10": -2.28, "CCSD(T) on a cluster": -2.43, "HSE06-D3(BJ)": -2.45, "rev-vdW-DF2": -2.01, "RPBE": -1.34, "ωB97M-V": -2.44}, {"member": "Si₃H₈(g) → SiH(SiH₃)₂* + H*", "r²SCAN+rVV10": -2.41, "HSE06-D3(BJ)": -2.64, "rev-vdW-DF2": -2.15, "RPBE": -1.32, "ωB97M-V": -2.61}, {"member": "Si₃H₈(g) → Si₂H₅* + SiH₃*", "r²SCAN+rVV10": -2.52, "HSE06-D3(BJ)": -2.79, "rev-vdW-DF2": -2.29, "RPBE": -1.43, "ωB97M-V": -2.72}, {"member": "SnCl₄(g) → SnCl₃* + Cl*", "r²SCAN+rVV10": -3.17, "HSE06-D3(BJ)": -3.43, "rev-vdW-DF2": -2.96, "RPBE": -1.98, "ωB97M-V": -3.36}, {"member": "SnH₄(g) → SnH₃* + H*", "r²SCAN+rVV10": -2.5, "CCSD(T) on a cluster": -2.63, "HSE06-D3(BJ)": -2.62, "rev-vdW-DF2": -2.22, "RPBE": -1.78, "ωB97M-V": -2.62}], "agreement": {"margin": 0.03, "all methods but RPBE and CCSD(T) on a cluster and ωB97M-V on a cluster": {"on_each_member's_sign": {"agree": 30, "disagree": 0, "too_close_to_tell": 1}, "on_each_pair's_order": {"agree": 379, "disagree": 18, "too_close_to_tell": 68}}, "all methods": {"on_each_member's_sign": {"agree": 30, "disagree": 0, "too_close_to_tell": 1}, "on_each_pair's_order": {"agree": 265, "disagree": 131, "too_close_to_tell": 69}}, "HSE06-D3(BJ) against r²SCAN+rVV10": {"on_each_member's_sign": {"agree": 31, "disagree": 0}, "on_each_pair's_order": {"agree": 387, "disagree": 12, "too_close_to_tell": 66}, "mean_difference": -0.129, "mean_absolute_difference_as_percent_of_the_mean_size": 6.4, "mean_absolute_difference_in_changes_between_members_as_percent_of_their_mean_size": 25.0}, "rev-vdW-DF2 against r²SCAN+rVV10": {"on_each_member's_sign": {"agree": 31, "disagree": 0}, "on_each_pair's_order": {"agree": 407, "disagree": 1, "too_close_to_tell": 57}, "mean_difference": 0.255, "mean_absolute_difference_as_percent_of_the_mean_size": 11.1, "mean_absolute_difference_in_changes_between_members_as_percent_of_their_mean_size": 9.6}, "ωB97M-V against r²SCAN+rVV10": {"on_each_member's_sign": {"agree": 28, "disagree": 0, "too_close_to_tell": 1}, "on_each_pair's_order": {"agree": 347, "disagree": 5, "too_close_to_tell": 54}, "mean_difference": -0.132, "mean_absolute_difference_as_percent_of_the_mean_size": 6.2, "mean_absolute_difference_in_changes_between_members_as_percent_of_their_mean_size": 14.5}, "RPBE against r²SCAN+rVV10": {"on_each_member's_sign": {"agree": 31, "disagree": 0}, "on_each_pair's_order": {"agree": 302, "disagree": 89, "too_close_to_tell": 74}, "mean_difference": 0.853, "mean_absolute_difference_as_percent_of_the_mean_size": 37.0, "mean_absolute_difference_in_changes_between_members_as_percent_of_their_mean_size": 53.5}, "CCSD(T) on a cluster against r²SCAN+rVV10": {"on_each_member's_sign": {"agree": 14, "disagree": 0}, "on_each_pair's_order": {"agree": 72, "disagree": 3, "too_close_to_tell": 16}, "mean_difference": -0.0671, "mean_absolute_difference_as_percent_of_the_mean_size": 4.0, "mean_absolute_difference_in_changes_between_members_as_percent_of_their_mean_size": 47.2}, "ωB97M-V on a cluster against r²SCAN+rVV10": {"on_each_member's_sign": {"agree": 2, "disagree": 0}, "on_each_pair's_order": {"agree": 1, "disagree": 0}, "mean_difference": -0.135, "mean_absolute_difference_as_percent_of_the_mean_size": 4.6, "mean_absolute_difference_in_changes_between_members_as_percent_of_their_mean_size": 28.1}}}]}